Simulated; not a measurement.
{"formula": "SiSe2", "space_group": "P2_1/c", "property": "point defect", "of": {"defect": "interstitial Se"}, "method": {"name": "HSE06 supercell at one k-point, with the atoms held where r²SCAN+rVV10 left them after a search in PBEsol, and corrected for its size", "program": "VASP 6.6.1, with our DFT code for the band gap and the permittivities, and pydefect 0.10.1 for the correction", "known_error": "This sort of defect wasn't checked systematically, but donors' levels deeper than 0.1 eV were 0.3 eV from measured ones on average, and anion vacancies' 0.5 eV."}, "notes": ["Charges from +2 to −2 were calculated, in a supercell of 72 atoms whose images lie 9.6 Å apart. There, at one mean-value k-point, away from Γ, VASP relaxed 19 defect structures with PBEsol, and then, with r²SCAN+rVV10, the best at each charge that the defect held. A relaxation stops, often at its first step in the second functional, once it is predicted to gain under 4 meV more in the first or 8 meV in the second, and that gain is counted. One that runs out of steps may have up to 50 meV left. The size correction (after Kumagai and Oba) uses a static permittivity of 5.0 to 7.2 by axis.", "VASP then ran HSE06 on six of the defect's structures and on the perfect cell, with the atoms held. Those are the states that were stable in r²SCAN or might become so, and the hybrid hasn't tested any other charge. The valence-band top is the perfect cell's highest level, moved by r²SCAN's step from its k-point to the true top, and the gap of 3.2 eV is HSE06's by our DFT code.", "Each charge's spin was chosen in PBEsol, at a k-point that splits degenerate levels, so a higher one may be the true one. Only its likeliest places were calculated, so a lower one may have been missed. Only the nearest neighbours are listed, so longer bonds may be left out.", "The remaining notes are on the crystal's structure and ground state.", "The gap in r²SCAN+rVV10 is typically 20 to 30% too narrow, by our tests."], "caution": "Some of these results are doubtful; see the notes after them.", "values": {"host_band_gap_eV": 3.24, "stable_charges": [1, 0, -2], "transition_levels": [{"charges": "+1/0", "above_valence_band_eV": 0.36, "below_conduction_band_eV": 2.89}, {"charges": "0/-2", "above_valence_band_eV": 3.01, "below_conduction_band_eV": 0.23}]}, "structure": {"cell": {"a": 6.302, "b": 16.984, "c": 6.173, "beta": 100.23}, "sites": [["Si", "4e", 0.1231, 0.0644, 0.1221], ["Si", "4e", 0.3649, 0.1951, 0.3578], ["Se", "4e", 0.0084, 0.0488, 0.7524], ["Se", "4e", -0.0024, 0.6809, 0.2584], ["Se", "4e", 0.4929, 0.1918, 0.7288], ["Se", "4e", 0.4856, 0.0778, 0.2434]], "relaxed_in": "r²SCAN+rVV10", "starting_structure": "a calculated one from the Materials Cloud three-dimensional crystals database, as copied in the data set Massive Atomic Diversity"}, "ground_state": {"method": "r²SCAN+rVV10", "program": "our DFT code", "energy_above_hull_meV_per_atom": 0, "magnetic_order": "none"}, "notes_on_the_results": {"notes": ["As the Fermi level rises through the gap, the defect's charge goes from +1 to 0, then −2. (+1/0) lies 0.36 eV above the valence-band top and 2.89 eV below the conduction-band bottom. (0/−2) lies 3.01 eV above the valence-band top and 0.23 eV below the conduction-band bottom. It takes more than one electron at once (negative U), and there the charge −1 lies 0.14 eV higher.", "Counting from the valence-band top, the study from r²SCAN+rVV10's energies, in the same gap, has (+1/0) at 0.51 eV; (0/−2) at 2.95 eV.", "At a charge of −2, it has 2 Si at 2.28 to 2.37 Å, and 3 Se atoms have moved 0.9 to 1.1 Å away from it. At a charge of 0, it has 1 Si at 2.23 Å and 1 Se at 2.35 Å, and 2 Se atoms have moved 0.7 to 0.9 Å away from it. At a charge of +1, with one unpaired electron and 62% of the atoms' spin on two Se, it has 1 Si at 2.29 Å and 1 Se at 2.30 Å, and one Se atom has moved 0.9 Å away from it.", "That near the conduction-band bottom, and at so high a charge, (0/−2) may not lie in the gap at all, given the error of the correction for the cell's size.", "HSE06 often makes so wide a gap too narrow, by a few tenths of an eV or, in the widest, by over 2 eV, so levels may lie further from one edge or both than is given, and one just inside the true gap may be missed."]}, "run_times": {"this_property": ["Our DFT code, r²SCAN single point, 2 runs (24 atoms): 21 s (16 k-points) and 58 s (64 k-points) on 4 vCPUs (Intel Xeon 6975P-C).", "Our DFT code, r²SCAN single point with band energies, 4 runs (24 atoms): from 17 s (30 k-points, bands at 4 k-points) to 80 s (16 k-points, bands at 30 k-points) on 4 vCPUs, summing to 3.1 min.", "Our DFT code, HSE06 single point with band energies (24 atoms, 16 k-points, bands at 2 k-points): 3.0 min on 32 vCPUs (AMD EPYC).", "Our DFT code, r²SCAN DFPT Γ-point phonons, permittivity and Born charges with their ground state (24 atoms, 30 k-points, further k-points of its own for the field's response): 8 s on one H100 GPU.", "pydefect, finite-size charge corrections, 29 runs: 2 to 4 s each on 4 vCPUs (AMD EPYC), summing to 75 s.", "Its runs, timed or not, include those on the perfect crystal, and the semilocal search for the defect's structures."]}}